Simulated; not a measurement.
{"formula": "CsGeBr3", "space_group": "R3m", "property": "a calculation that gave no result", "of": "relaxed structure and ground state", "method": {"name": "B3LYP", "program": "dft", "in_general": "The crystal is relaxed with density functional theory in a plane-wave PAW code, using B3LYP, a hybrid functional that was fitted to molecules, with a fifth of exact exchange, with spin. DFT starts from a learned potential's guess (PET-MAD or PET-OMat) where that lies near the starting structure, and from the starting structure too where the guess goes far. A few collinear magnetic orders are tried wherever a moment survives, and the relaxation keeps the starting symmetry unless such an order lowers it. All this is at 0 K, for perfectly ordered crystals, without zero-point energy, spin–orbit coupling, a Hubbard U or long-range dispersion forces. Here r²SCAN relaxes each crystal first and searches its magnetic orders. B3LYP then relaxes it again on a coarser k-mesh, and its energy is corrected to the usual mesh by the change that r²SCAN shows between the two. In HSE06, where we tested it, that leaves an error of about 2 meV per atom in an insulator, and up to 20 in a metal. Where both functionals give a crystal no moments and a gap of over 0.15 eV, and r²SCAN shows that the coarser mesh displaces its structure, that is corrected in the same way."}, "notes": ["Its times may leave out other runs that it had begun."], "structure": {"relaxed_in": null, "starting_structure": "a calculated one from the Materials Project", "before_relaxation": {"space_group": "R3m", "cell": {"a": 7.939, "c": 10.005}, "sites": [["Cs", "3a", 0, 0, 0], ["Ge", "3a", 0, 0, 0.4758], ["Br", "9b", 0.1589, 0.8411, 0.3452]]}}, "notes_on_the_results": {"notes": ["The structure did not settle into a minimum in B3LYP."]}, "run_times": {"this_calculation": ["r²SCAN single point (5 atoms, 54 k-points, spin-polarised): 6 s on 4 vCPUs (AMD EPYC).", "r²SCAN relaxation, 2 runs (5 atoms): 7 s (54 k-points, 7 steps) and 17 s (256 k-points, 6 steps) on 4 vCPUs (AMD EPYC).", "B3LYP relaxation, 3 runs (5 atoms): from 16 s (3×3×3 k-mesh, 8 steps) to 31 s (32 k-points, 8 steps) on 16 vCPUs (AMD EPYC), summing to 73 s.", "Together these used 21 vCPU-minutes."]}}